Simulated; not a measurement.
{"formula": "SrAg2V4O12", "space_group": "P4/nbm", "property": "core-level binding energy in X-ray photoemission", "of": {"line": "O 1s"}, "method": {"name": "HSE06 without the valence electrons' spin–orbit coupling, with a core electron taken out of one atom in a supercell of 76 atoms, and the valence electrons relaxed (ΔSCF)", "program": "dft", "known_error": "In our tests without moments, this calculation in HSE06 missed 25 measured lines of B to Ti by 0.45 eV on average, mostly on the low side."}, "notes": ["The hole leaves the supercell charged. The DFT code adds 0.44 eV for its periodic images, with the electrons' permittivity of 4.5 that it gives in r²SCAN.", "Counted from the valence band's top, an energy tells as much of that top as of the atom's charge, and a spectrum that is counted from the Fermi level would lie higher.", "The sites of O are numbered as the structure lists them, and a value without a site is the mean over its atoms.", "The energies are the calculation's own, with no measured line to set their scale. In the supercell, the DFT code's search for a lower state of the electrons was off. Satellites, vibrations and surfaces are left out.", "The remaining notes are on the crystal's structure and ground state.", "r²SCAN puts Cu's and Ag's filled d levels too high, so such a compound's gap is typically 0.8 to 1.5 eV too narrow, and can close."], "structure": {"origin_choice": 2, "cell": {"a": 10.543, "c": 4.976}, "sites": [["Ag", "4e", 0, 0, 0], ["Sr", "2a", 0.25, 0.25, 0], ["V", "8l", 0.5332, 0.25, 0.5], ["O", "8m", 0.1336, 0.8664, 0.3458], ["O", "16n", 0.0529, 0.1796, 0.2652]], "relaxed_in": "r²SCAN", "starting_structure": "a calculated one from the Materials Project"}, "values": {"binding_energy_from_the_valence_band_top_eV": 527.62, "binding_energy_from_the_valence_band_top_by_site_eV": {"O1": 528.01, "O2": 527.42}, "counted_from": "the valence band's top"}, "ground_state": {"method": "r²SCAN", "program": "dft", "energy_above_hull_meV_per_atom": 0, "magnetic_order": "none"}, "notes_on_the_results": {"notes": ["The same calculation in plain r²SCAN gives a mean of 528.97 eV. Part of that difference is the core's own, and alike in all of the element's crystals."]}, "run_times": {"this_property": ["HSE06 single point (38 atoms, 8 k-points): 27 s on 16 vCPUs (AMD EPYC).", "r²SCAN DFPT permittivity and Born charges with their ground state (38 atoms, 32 k-points, further k-points of its own for the field's response): 46 s on 16 vCPUs (AMD EPYC).", "pydefect, image-charge correction: 2 s on 4 vCPUs (AMD EPYC).", "HSE06 ΔSCF core-level binding energy from a ground state and a spin-polarised core-hole run, 2 runs (76 atoms, 4 k-points): 13 to 49 min each on 32 vCPUs (AMD EPYC).", "r²SCAN single point (38 atoms, 8 k-points): 14 s on 4 vCPUs (AMD EPYC).", "r²SCAN ΔSCF core-level binding energy from a ground state and a spin-polarised core-hole run, 2 runs (76 atoms, 4 k-points): 77 to 88 s each on 16 vCPUs (AMD EPYC).", "Together these used 34 vCPU-hours."]}}